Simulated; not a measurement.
{"formula": "Zr6CuAl2", "space_group": "P-62m", "property": "electric field gradients and quadrupole couplings", "method": {"name": "r²SCAN", "program": "dft", "known_error": "In our tests on 74 crystals, 83 quadrupole couplings of various elements lay typically 10% from the measured ones, and within 25% four times in five, though small ones can be far off."}, "notes": ["The gradients are for atoms at rest. Vzz is the tensor's principal value of largest size. A coupling is the size of eQVzz/h, for the isotope's tabulated quadrupole moment Q (Stone, IAEA, INDC(NDS)-0833, 2021). A site's number counts its element's sites in the structure's order."], "caution": "Some of these results are doubtful; see the notes after them.", "values": {"sites": {"Zr1": {"Vzz_1e21_V_per_m2": -8.32, "asymmetry": 0.2, "isotope": "91Zr", "quadrupole_coupling_size_MHz": 35.4, "highest_NQR_line_MHz": 10.5}, "Zr2": {"Vzz_1e21_V_per_m2": 0.97, "asymmetry": 0.61, "isotope": "91Zr", "quadrupole_coupling_size_MHz": 4.15, "highest_NQR_line_MHz": 1.17}, "Cu": {"Vzz_1e21_V_per_m2": 6.88, "asymmetry": 0.0, "Vzz_axis": "along c", "isotope": "63Cu", "quadrupole_coupling_size_MHz": 36.6, "highest_NQR_line_MHz": 18.3}, "Al": {"Vzz_1e21_V_per_m2": 3.18, "asymmetry": 0.0, "isotope": "27Al", "quadrupole_coupling_size_MHz": 11.3, "highest_NQR_line_MHz": 3.38}}}, "structure": {"cell": {"a": 7.931, "c": 3.399}, "sites": [["Zr", "3f", 0.4006, 0, 0], ["Zr", "3g", 0.739, 0, 0.5], ["Cu", "1a", 0, 0, 0], ["Al", "2d", "1/3", "2/3", 0.5]], "relaxed_in": "r²SCAN", "starting_structure": "a calculated one from the Alexandria database"}, "ground_state": {"method": "r²SCAN", "program": "dft", "energy_above_hull_meV_per_atom": 33, "magnetic_order": "none"}, "notes_on_the_results": {"notes": ["By Löwdin's projections, Cu's d orbitals hold 9.58 electrons, and dxy + dx²−y² − (dxz + dyz)/2 − dz² is 0.00, with z along the axis of Vzz. These counts move charge from anions to cations, so they compare only between sites with like neighbours, and to about 0.03 electron. A positive imbalance makes Vzz more positive, but uneven p orbitals, which aren't counted, often outweigh it.", "At Zr1, Zr2 and Al, a coarser mesh of k-points may change the gradient by up to a quarter, or by 0.04 × 10²¹ V/m² where it is small."]}, "run_times": {"this_property": ["r²SCAN single point with electric field gradients (9 atoms, 2,904 k-points): 19 s on 16 vCPUs (AMD EPYC).", "r²SCAN single point with electric field gradients (9 atoms, 1,216 k-points): 44 s on 4 vCPUs (AMD EPYC).", "r²SCAN single point (9 atoms, 735 k-points): 32 s on 4 vCPUs (AMD EPYC).", "Together these used 10 vCPU-minutes."]}}